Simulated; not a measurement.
{"formula": "SrYAuTeSe2", "space_group": "Cmcm", "property": "Bader charges", "method": {"name": "r²SCAN+rVV10, with Bader's analysis of the density", "program": "our DFT code", "known_error": "In our tests on over 100 crystals, our DFT code's and VASP's mean charges of an element differed by 0.01 e in the median, and by about 0.3 e at most, in perchlorates, where our DFT code's match a calculation with all the electrons."}, "notes": ["A Bader charge is not an oxidation state: in a salt it's usually smaller, and in an alloy it also counts how the atoms share the space.", "Our own script averages the atoms' charges, and gives any maximum of the density on a bond between two like atoms of a non-metal or metalloid to those atoms.", "The values leave out spin–orbit coupling.", "The remaining notes are on the crystal's structure and ground state.", "Without spin–orbit coupling, a narrow gap in r²SCAN+rVV10 of a compound of Sb, Te, Hg or Tl can be too wide as well as too narrow."], "structure": {"cell": {"a": 4.162, "b": 14.205, "c": 11.111}, "sites": [["Sr", "4c", 0, 0.2188, 0.25], ["Y", "4a", 0, 0, 0], ["Au", "4c", 0, 0.5288, 0.25], ["Te", "4c", 0, 0.8999, 0.25], ["Se", "8f", 0, 0.3648, 0.559]], "relaxed_in": "r²SCAN+rVV10", "starting_structure": "a calculated one from the Open Quantum Materials Database"}, "values": {"mean_charges_e": {"Sr": 1.51, "Y": 1.93, "Au": -0.4, "Te": -0.85, "Se": -1.1}, "mean_basin_volumes_Å3": {"Sr": 19.8, "Y": 15.4, "Au": 24.1, "Te": 37.0, "Se": 33.9}}, "ground_state": {"method": "r²SCAN+rVV10", "program": "our DFT code", "energy_above_hull_meV_per_atom": 110, "magnetic_order": "none"}, "run_times": {"this_property": ["Our DFT code, r²SCAN+rVV10 single point with Bader charges (12 atoms, 108 k-points): 43 s on 4 vCPUs (AMD EPYC)."]}}